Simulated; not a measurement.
{"formula": "C6H8Cl8N4Pt", "space_group": "Pnnm", "property": "Bader charges", "method": {"name": "r²SCAN+rVV10, with Bader's analysis of the density", "program": "our DFT code", "known_error": "In our tests on over 100 crystals, our DFT code's and VASP's mean charges of an element differed by 0.01 e in the median, and by about 0.3 e at most, in perchlorates, where our DFT code's match a calculation with all the electrons."}, "notes": ["Sites are numbered by element in the order of the structure's list, and are given only where an element's atoms differ by 0.05 e or more.", "A Bader charge is not an oxidation state: in a salt it's usually smaller, and in an alloy it also counts how the atoms share the space.", "Our own script averages the atoms' charges, and gives any maximum of the density on a bond between two like atoms of a non-metal or metalloid to those atoms.", "The values leave out spin–orbit coupling.", "The remaining notes are on the crystal's structure and ground state.", "In a crystal of molecules, the gap in r²SCAN+rVV10 was typically 35 to 45% narrower than by G₀W₀ in our tests.", "With spin–orbit coupling a gap in r²SCAN+rVV10 is usually too narrow, so it needn't be nearer the real one than the gap without."], "structure": {"cell": {"a": 7.508, "b": 15.422, "c": 6.804}, "sites": [["Pt", "2a", 0, 0, 0], ["C", "4g", 0.2441, 0.3167, 0], ["C", "4g", 0.4419, 0.2107, 0], ["C", "4g", 0.4688, 0.7126, 0], ["N", "4g", 0.2633, 0.2308, 0], ["N", "4g", 0.4053, 0.3522, 0], ["H", "4g", 0.1581, 0.1884, 0], ["H", "4g", 0.3289, 0.6981, 0], ["H", "4g", 0.4296, 0.417, 0], ["H", "4g", 0.4878, 0.1446, 0], ["Cl", "4g", 0.0499, 0.3697, 0], ["Cl", "4g", 0.115, 0.8592, 0], ["Cl", "8h", 0.2064, 0.0371, 0.2414]], "relaxed_in": "r²SCAN+rVV10", "starting_structure": "a measured one from the Crystallography Open Database"}, "values": {"mean_charges_e": {"Pt": 1.09, "C": 0.72, "N": -1.31, "H": 0.34, "Cl": -0.37}, "charges_of_unlike_sites_e": {"C1": 1.32, "C2": 0.42, "C3": 0.42, "H1": 0.53, "H2": 0.15, "H3": 0.52, "H4": 0.18, "Cl1": -0.08, "Cl2": -0.46, "Cl3": -0.46}, "mean_basin_volumes_Å3": {"Pt": 14.2, "C": 9.4, "N": 13.1, "H": 4.3, "Cl": 29.0}}, "ground_state": {"method": "r²SCAN+rVV10", "program": "our DFT code", "energy_above_hull_meV_per_atom": 136, "magnetic_order": "none"}, "run_times": {"this_property": ["Our DFT code, r²SCAN+rVV10 single point with Bader charges (54 atoms, 48 k-points): 43 s on 16 vCPUs (Intel Xeon)."]}}